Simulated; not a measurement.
{"formula": "NbAu2", "space_group": "P6/mmm", "property": "relaxed structure and ground state", "method": {"name": "MS2", "program": "VASP 6.6.1", "in_general": "The crystal is relaxed with density functional theory in VASP, a plane-wave PAW code, using MS2, a meta-GGA functional, with spin. DFT starts from a learned potential's guess (PET-MAD or PET-OMat) where that lies near the starting structure, and from the starting structure too where the guess goes far. A few collinear magnetic orders are tried wherever a moment survives, and the relaxation keeps the starting symmetry unless such an order lowers it. All this is at 0 K, for perfectly ordered crystals, without zero-point energy, spin–orbit coupling, a Hubbard U or long-range dispersion forces. VASP gives the energies, forces and stresses, and our own optimiser moves the atoms and the cell, with the stress corrected for the finite cutoff. In our tests, runs on one structure settled in states up to 0.17 eV per atom apart, and volumes were up to 8% too small."}, "values": {"volume_Å3_per_atom": 16.81, "density_g_per_cm3": 16.03, "formation_energy_eV_per_atom": -0.22, "band_gap_eV": 0.0, "magnetic_order": "none"}, "structure": {"cell": {"a": 4.616, "c": 2.732}, "sites": [["Nb", "1a", 0, 0, 0], ["Au", "2d", "1/3", "2/3", 0.5]], "relaxed_in": "MS2", "starting_structure": "a measured one from the Crystallography Open Database", "before_relaxation": {"space_group": "P6/mmm", "cell": {"a": 4.61, "c": 2.72}, "sites": [["Nb", "1a", 0, 0, 0], ["Au", "2d", "1/3", "2/3", 0.5]]}}, "measured": ["Measured at an unlisted temperature: a = 4.610 Å and c = 2.720 Å (Naturwissenschaften 47, 512, 1960; COD 1510446). The relaxed volume is 0.7% larger."], "notes_on_the_results": {"notes": ["Relaxed NbAu₂: space group P6/mmm, 3 atoms in the primitive cell, 16.81 Å³ per atom, 16.03 g/cm³", "Neighbours: Nb has 2 Nb at 2.73 Å and 12 Au at 3.00 Å. Au has 5 Au (3 at 2.67 and 2 at 2.73 Å) and 6 Nb at 3.00 Å.", "Formation energy: −0.220 eV per atom, from bcc Nb (space group Im-3m) and fcc Au (space group Fm-3m).", "Magnetism: no moments. No lower state came from starting with parallel spins.", "Band gap (MS2): none, so it is a metal. The density of states at the Fermi level, averaged over about 0.1 eV, is 0.29 per eV per atom."]}, "run_times": {"this_calculation": ["VASP, MS2 single point, 3 runs (3 atoms, light settings): from 35 s (112 k-points, spin-polarised) to 91 s (588 k-points, spin-polarised) on 4 vCPUs (AMD EPYC), summing to 2.7 min.", "The learned potential PET-OMat, finite-difference Hessian to precondition DFT's relaxation, 2 runs (3 atoms): 8 to 10 s each on 4 vCPUs (AMD EPYC).", "VASP, MS2 relaxation (3 atoms, 539 k-points, 4 steps): 2.5 min on 4 vCPUs (AMD EPYC).", "VASP, MS2 relaxation (3 atoms, 2,880 k-points, 3 steps): 2.3 min on 16 vCPUs (Intel Xeon).", "VASP, MS2 single point with band energies (3 atoms, 1,134 k-points, bands at 204 k-points): 3.2 min on 4 vCPUs (AMD EPYC).", "Together these used 72 vCPU-minutes."]}}